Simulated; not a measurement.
{"material": "TiN(001) on Al-ended Ti₃AlC₂(0001) (312 MAX structure)", "family": "metal films on conducting carbides and nitrides", "design": {"metal": "TiN(001)", "substrate": "Ti3AlC2(0001):Al"}, "interface": "TiN(001) on Al-ended Ti₃AlC₂(0001) (312 MAX structure)", "metal_structure": "rock salt", "model": "A clean film on a clean face, at 0 K. It is strained to a common cell with at least six of its atoms to a layer, and never to a smaller one or a multiple of that, even where the two lattices match, so it usually meets the face at many different sites. The work of adhesion is the work to part them, or twice the metal's surface energy if that is less. The contact angle follows from it by the Young–Dupré equation.", "method": "r²SCAN+rVV10 with PAW at 450 eV, in the DFT code. The learned potential PET-MAD searched for the face's reconstruction and the film's placing, and DFT relaxed the lowest that it found, with the ceramic's lower half held and the film's outer layers rigid. There is no dipole correction. Each material's crystal and surface energy, and an insulator's band edges, were calculated once beforehand, and aren't among this design's timed runs.", "check_against_measurements": {"summary": "The work of adhesion was compared with published wetting, mostly read at second hand (Samsonov 1980, Xiao 1996, Nicholas 1998, Frage 2002, and others). Nearly all is of liquid drops, whose works were divided by 0.78, the median ratio of the liquids' measured tensions to the calculated surface energies. Only six pairs on these crystals were scored, too few for a verdict. Changes between Ag, Cu, Co and Ni on TiN were 0.89 J/m² off, against 1.68 for predicting none. The one change of substrate was 2.7 J/m² off, against a single doubtful angle for Co on ZrN, so the least change is supported only for a change of metal. On TiN and TiC, Ag, Cu, Co and Sn came out 0.5 to 1.2 J/m² too high. Pairs that reacted in the laboratory or were disputed were left out, though some are allowed here, such as Co on TiC. The angle was not scored, and the height is unchecked. Those six are all on the rock salt structure. Two that were found later, Cu on Mo₂C and Ag on Ti₂SnC, were missed by 0.1 and 0.2 J/m². The second was calculated to wet fully, so its value is just twice silver's surface energy. The other structures are unchecked, as are films of Sb, Bi and compounds.", "properties": {"work of adhesion": {"bar": "missed, with an error in a change of 1.30 J/m² where at most 0.45 was allowed, on 4 independent changes where 8 were needed", "least_change_taken_as_resolved": "1.5 J/m²"}}}, "warnings": ["This face's ending names its highest atoms, or an ionic crystal's highest cation, which needn't make up its whole outer plane.", "The film is perfectly ordered, and none of its elements is let gather at a face. Its contact angle is only formal."], "work_of_adhesion_J_per_m2": 1.52, "work_to_part_J_per_m2": 1.52, "work_to_part_before_sides_relax_J_per_m2": 2.08, "work_to_part_by_PET_MAD_J_per_m2": 0.92, "given_back_as_sides_relax_J_per_m2": {"film": 0.26, "ceramic": 0.3}, "contact_angle_degrees": 98, "metal_surface_energy_J_per_m2": 1.78, "ceramic_surface_energy_mean_of_both_faces_J_per_m2": 2.29, "first_layer_above_highest_ceramic_atom_angstrom": 2.17, "first_layer_to_nearest_ceramic_atom": {"N–Ti": {"least_angstrom": 4.63, "mean_angstrom": 4.78, "film_atoms": 11, "film_atoms_near_the_least": 11, "near_means_within_angstrom": 0.35}, "N–C": {"least_angstrom": 5.59, "mean_angstrom": 5.82, "film_atoms": 11, "film_atoms_near_the_least": 10, "near_means_within_angstrom": 0.35}, "N–Al": {"least_angstrom": 2.03, "mean_angstrom": 2.5, "film_atoms": 11, "film_atoms_near_the_least": 6, "near_means_within_angstrom": 0.35}, "Ti–Ti": {"least_angstrom": 4.54, "mean_angstrom": 4.81, "film_atoms": 11, "film_atoms_near_the_least": 6, "near_means_within_angstrom": 0.35}, "Ti–C": {"least_angstrom": 5.75, "mean_angstrom": 5.87, "film_atoms": 11, "film_atoms_near_the_least": 11, "near_means_within_angstrom": 0.35}, "Ti–Al": {"least_angstrom": 2.73, "mean_angstrom": 2.82, "film_atoms": 11, "film_atoms_near_the_least": 11, "near_means_within_angstrom": 0.35}}, "in_the_top_angstrom_of_a_cell_of_the_bare_face": "1 Al", "area_angstrom2": 97.6, "film_principal_strains": [0.0255, -0.0311], "angle_as_laid_between_film_shortest_in_plane_bond_and_face_shortest_repeat_degrees": 3.2, "k_mesh": [3, 3, 1], "crystals": ["Ti₃AlC₂ is indexed in P63/mmc, with a = 3.064 Å, c = 18.600 Å, as DFT relaxed it. It started from the Materials Project's entry mp-3747, which PET-MAD relaxed first."], "structure_relaxed_by_PET_MAD": {"cell_angstrom": [[-4.596, -7.96, 0.0], [10.724, -2.653, 0.0], [0.0, 0.0, 36.108]], "elements": ["Ti", "Ti", "Ti", "Ti", "Ti", "Ti", "Ti", "Ti", "Ti", "Ti", "Ti", "Ti", "C", "C", "C", "C", "C", "C", "C", "C", "C", "C", "C", "C", "Ti", "Ti", "Ti", "Ti", "Ti", "Ti", "Ti", "Ti", "Ti", "Ti", "Ti", "Ti", "C", "C", "C", "C", "C", "C", "C", "C", "C", "C", "C", "C", "Ti", "Ti", "Ti", "Ti", "Ti", "Ti", "Ti", "Ti", "Ti", "Ti", "Ti", "Ti", "Al", "Al", "Al", "Al", "Al", "Al", "Al", "Al", "Al", "Al", "Al", "Al", "Ti", "Ti", "Ti", "Ti", "Ti", "Ti", "Ti", "Ti", "Ti", "Ti", "Ti", "Ti", "C", "C", "C", "C", "C", "C", "C", "C", "C", "C", "C", "C", "Ti", "Ti", "Ti", "Ti", "Ti", "Ti", "Ti", "Ti", "Ti", "Ti", "Ti", "Ti", "C", "C", "C", "C", "C", "C", "C", "C", "C", "C", "C", "C", "Ti", "Ti", "Ti", "Ti", "Ti", "Ti", "Ti", "Ti", "Ti", "Ti", "Ti", "Ti", "Al", "Al", "Al", "Al", "Al", "Al", "Al", "Al", "Al", "Al", "Al", "Al", "Ti", "Ti", "Ti", "Ti", "Ti", "Ti", "Ti", "Ti", "Ti", "Ti", "Ti", "N", "N", "N", "N", "N", "N", "N", "N", "N", "N", "N", "Ti", "Ti", "Ti", "Ti", "Ti", "Ti", "Ti", "Ti", "Ti", "Ti", "Ti", "N", "N", "N", "N", "N", "N", "N", "N", "N", "N", "N", "Ti", "Ti", "Ti", "Ti", "Ti", "Ti", "Ti", "Ti", "Ti", "Ti", "Ti", "N", "N", "N", "N", "N", "N", "N", "N", "N", "N", "N", "Ti", "Ti", "Ti", "Ti", "Ti", "Ti", "Ti", "Ti", "Ti", "Ti", "Ti", "N", "N", "N", "N", "N", "N", "N", "N", "N", "N", "N"], "positions_angstrom": [[1.532, -6.191, 5.5], [-1.532, -6.191, 5.5], [6.128, -8.845, 5.5], [3.064, -3.538, 5.5], [0.0, -3.538, 5.5], [7.66, -6.191, 5.5], [4.596, -6.191, 5.5], [0.0, -8.845, 5.5], [1.532, -0.884, 5.5], [9.192, -3.538, 5.5], [6.128, -3.538, 5.5], [3.064, -8.845, 5.5], [3.064, -7.076, 6.523], [0.0, -7.076, 6.523], [-3.064, -7.076, 6.523], [4.596, -4.422, 6.523], [1.532, -4.422, 6.523], [-1.532, -4.422, 6.523], [6.128, -7.076, 6.523], [6.128, -1.769, 6.523], [3.064, -1.769, 6.523], [0.0, -1.769, 6.523], [7.66, -4.422, 6.523], [4.596, -9.729, 6.523], [4.596, -7.961, 7.852], [1.532, -7.961, 7.852], [-1.532, -7.961, 7.852], [6.128, -5.307, 7.852], [3.064, -5.307, 7.852], [0.0, -5.307, 7.852], [-3.064, -5.307, 7.852], [7.66, -2.654, 7.852], [4.596, -2.654, 7.852], [1.532, -2.654, 7.852], [-1.532, -2.654, 7.852], [0.0, -0.0, 7.852], [1.532, -6.192, 9.13], [-1.532, -6.192, 9.13], [6.128, -8.845, 9.13], [3.064, -3.538, 9.13], [-0.0, -3.538, 9.13], [7.66, -6.192, 9.13], [4.596, -6.192, 9.13], [-0.0, -8.845, 9.13], [1.532, -0.885, 9.13], [9.192, -3.538, 9.13], [6.128, -3.538, 9.13], [3.064, -8.845, 9.13], [3.064, -7.076, 10.205], [-0.0, -7.076, 10.205], [-3.064, -7.076, 10.205], [4.596, -4.423, 10.205], [1.532, -4.423, 10.205], [-1.532, -4.423, 10.205], [6.128, -7.076, 10.205], [6.128, -1.769, 10.205], [3.064, -1.769, 10.205], [-0.0, -1.769, 10.205], [7.66, -4.423, 10.205], [4.596, -9.73, 10.205], [4.596, -7.96, 12.492], [1.532, -7.96, 12.492], [-1.532, -7.96, 12.492], [6.128, -5.307, 12.492], [3.064, -5.307, 12.492], [0.0, -5.307, 12.492], [-3.064, -5.307, 12.492], [7.66, -2.653, 12.492], [4.596, -2.653, 12.492], [1.532, -2.653, 12.492], [-1.532, -2.653, 12.492], [0.0, 0.0, 12.492], [3.072, -7.081, 14.776], [-0.005, -7.075, 14.776], [-3.066, -7.07, 14.792], [4.605, -4.427, 14.778], [1.53, -4.419, 14.772], [-1.538, -4.421, 14.787], [6.136, -7.081, 14.794], [6.132, -1.775, 14.778], [3.062, -1.763, 14.777], [-0.001, -1.763, 14.787], [7.664, -4.428, 14.791], [4.605, -9.732, 14.792], [1.532, -6.191, 15.839], [-1.541, -6.188, 15.865], [6.136, -8.846, 15.88], [3.064, -3.536, 15.841], [-0.003, -3.532, 15.853], [7.664, -6.199, 15.878], [4.606, -6.2, 15.856], [-0.005, -8.844, 15.848], [1.528, -0.874, 15.862], [9.2, -3.54, 15.872], [6.134, -3.547, 15.86], [3.075, -8.852, 15.854], [4.622, -7.968, 17.182], [1.536, -7.963, 17.116], [-1.555, -7.947, 17.168], [6.134, -5.331, 17.177], [3.078, -5.305, 17.123], [-0.018, -5.295, 17.13], [-3.071, -5.31, 17.216], [7.679, -2.664, 17.147], [4.584, -2.656, 17.13], [1.53, -2.625, 17.15], [-1.531, -2.657, 17.173], [0.012, 0.018, 17.205], [3.087, -7.083, 18.413], [-0.01, -7.07, 18.401], [-3.072, -7.063, 18.561], [4.581, -4.446, 18.437], [1.538, -4.392, 18.38], [-1.536, -4.428, 18.495], [6.128, -7.092, 18.529], [6.128, -1.777, 18.394], [3.042, -1.746, 18.45], [0.024, -1.744, 18.48], [7.667, -4.452, 18.46], [4.624, -9.722, 18.49], [1.541, -6.155, 19.403], [-1.477, -6.201, 19.568], [6.116, -8.829, 19.688], [3.059, -3.526, 19.497], [0.028, -3.529, 19.501], [7.663, -6.198, 19.612], [4.562, -6.199, 19.562], [0.014, -8.84, 19.468], [1.545, -0.871, 19.619], [9.181, -3.549, 19.541], [6.109, -3.534, 19.463], [3.042, -8.86, 19.485], [3.952, -8.272, 22.156], [1.529, -7.796, 21.481], [-0.959, -8.09, 22.091], [5.999, -6.33, 22.111], [2.95, -5.226, 21.721], [0.225, -5.203, 21.7], [8.021, -8.397, 22.116], [7.511, -2.884, 21.651], [4.648, -2.729, 21.646], [1.66, -2.419, 22.059], [9.301, -5.354, 21.756], [10.312, -2.663, 22.1], [12.118, -14.885, 24.28], [3.495, -14.422, 24.255], [5.701, -12.621, 24.283], [7.776, -14.837, 24.26], [9.887, -16.869, 24.257], [12.006, -19.072, 24.193], [5.549, -16.662, 24.259], [7.642, -18.839, 24.285], [14.344, -13.049, 24.296], [3.305, -18.637, 24.208], [9.997, -12.842, 24.282], [14.253, -15.071, 24.331], [5.628, -14.639, 24.354], [7.843, -12.764, 24.1], [9.966, -14.859, 24.318], [12.063, -16.968, 24.117], [3.408, -16.527, 24.123], [7.718, -16.828, 24.369], [9.833, -18.937, 24.184], [5.776, -10.54, 24.118], [5.458, -18.726, 24.15], [12.177, -12.89, 24.327], [12.172, -12.915, 26.401], [14.276, -15.092, 26.398], [5.782, -10.506, 26.323], [7.855, -12.692, 26.33], [9.945, -14.858, 26.396], [12.042, -17.03, 26.319], [5.622, -14.624, 26.401], [7.721, -16.793, 26.406], [9.836, -18.95, 26.349], [3.387, -16.551, 26.317], [5.459, -18.719, 26.345], [12.111, -14.974, 26.349], [3.469, -14.498, 26.356], [5.705, -12.564, 26.37], [7.789, -14.741, 26.364], [9.888, -16.908, 26.362], [11.975, -19.074, 26.328], [5.551, -16.677, 26.366], [7.649, -18.836, 26.374], [14.345, -13.037, 26.378], [3.327, -18.602, 26.324], [10.01, -12.805, 26.37], [12.109, -14.977, 28.496], [3.474, -14.494, 28.496], [5.702, -12.564, 28.496], [7.791, -14.736, 28.496], [9.88, -16.906, 28.496], [11.969, -19.077, 28.496], [5.563, -16.665, 28.496], [7.652, -18.836, 28.496], [14.337, -13.047, 28.496], [3.335, -18.595, 28.496], [10.02, -12.806, 28.496], [14.267, -15.097, 28.496], [5.632, -14.615, 28.496], [7.861, -12.685, 28.496], [9.95, -14.856, 28.496], [12.039, -17.027, 28.496], [3.404, -16.545, 28.496], [7.722, -16.786, 28.496], [9.811, -18.957, 28.496], [5.772, -10.514, 28.496], [5.493, -18.716, 28.496], [12.178, -12.926, 28.496], [12.178, -12.926, 30.608], [14.267, -15.097, 30.608], [5.772, -10.514, 30.608], [7.861, -12.685, 30.608], [9.95, -14.856, 30.608], [12.039, -17.027, 30.608], [5.632, -14.615, 30.608], [7.722, -16.786, 30.608], [9.811, -18.957, 30.608], [3.404, -16.545, 30.608], [5.493, -18.716, 30.608], [12.109, -14.977, 30.608], [3.474, -14.494, 30.608], [5.702, -12.564, 30.608], [7.791, -14.736, 30.608], [9.88, -16.906, 30.608], [11.969, -19.077, 30.608], [5.563, -16.665, 30.608], [7.652, -18.836, 30.608], [14.337, -13.047, 30.608], [3.335, -18.595, 30.608], [10.02, -12.806, 30.608]]}, "structure_relaxed_by_DFT": {"cell_angstrom": [[-4.596, -7.96, 0.0], [10.724, -2.653, 0.0], [0.0, 0.0, 36.108]], "elements": ["Ti", "Ti", "Ti", "Ti", "Ti", "Ti", "Ti", "Ti", "Ti", "Ti", "Ti", "Ti", "C", "C", "C", "C", "C", "C", "C", "C", "C", "C", "C", "C", "Ti", "Ti", "Ti", "Ti", "Ti", "Ti", "Ti", "Ti", "Ti", "Ti", "Ti", "Ti", "C", "C", "C", "C", "C", "C", "C", "C", "C", "C", "C", "C", "Ti", "Ti", "Ti", "Ti", "Ti", "Ti", "Ti", "Ti", "Ti", "Ti", "Ti", "Ti", "Al", "Al", "Al", "Al", "Al", "Al", "Al", "Al", "Al", "Al", "Al", "Al", "Ti", "Ti", "Ti", "Ti", "Ti", "Ti", "Ti", "Ti", "Ti", "Ti", "Ti", "Ti", "C", "C", "C", "C", "C", "C", "C", "C", "C", "C", "C", "C", "Ti", "Ti", "Ti", "Ti", "Ti", "Ti", "Ti", "Ti", "Ti", "Ti", "Ti", "Ti", "C", "C", "C", "C", "C", "C", "C", "C", "C", "C", "C", "C", "Ti", "Ti", "Ti", "Ti", "Ti", "Ti", "Ti", "Ti", "Ti", "Ti", "Ti", "Ti", "Al", "Al", "Al", "Al", "Al", "Al", "Al", "Al", "Al", "Al", "Al", "Al", "Ti", "Ti", "Ti", "Ti", "Ti", "Ti", "Ti", "Ti", "Ti", "Ti", "Ti", "N", "N", "N", "N", "N", "N", "N", "N", "N", "N", "N", "Ti", "Ti", "Ti", "Ti", "Ti", "Ti", "Ti", "Ti", "Ti", "Ti", "Ti", "N", "N", "N", "N", "N", "N", "N", "N", "N", "N", "N", "Ti", "Ti", "Ti", "Ti", "Ti", "Ti", "Ti", "Ti", "Ti", "Ti", "Ti", "N", "N", "N", "N", "N", "N", "N", "N", "N", "N", "N", "Ti", "Ti", "Ti", "Ti", "Ti", "Ti", "Ti", "Ti", "Ti", "Ti", "Ti", "N", "N", "N", "N", "N", "N", "N", "N", "N", "N", "N"], "positions_angstrom": [[1.532, -6.191, 5.5], [-1.532, -6.191, 5.5], [6.128, -8.845, 5.5], [3.064, -3.538, 5.5], [0.0, -3.538, 5.5], [7.66, -6.191, 5.5], [4.596, -6.191, 5.5], [0.0, -8.845, 5.5], [1.532, -0.884, 5.5], [9.192, -3.538, 5.5], [6.128, -3.538, 5.5], [3.064, -8.845, 5.5], [3.064, -7.076, 6.523], [0.0, -7.076, 6.523], [-3.064, -7.076, 6.523], [4.596, -4.422, 6.523], [1.532, -4.422, 6.523], [-1.532, -4.422, 6.523], [6.128, -7.076, 6.523], [6.128, -1.769, 6.523], [3.064, -1.769, 6.523], [0.0, -1.769, 6.523], [7.66, -4.422, 6.523], [4.596, -9.729, 6.523], [4.596, -7.961, 7.852], [1.532, -7.961, 7.852], [-1.532, -7.961, 7.852], [6.128, -5.307, 7.852], [3.064, -5.307, 7.852], [0.0, -5.307, 7.852], [-3.064, -5.307, 7.852], [7.66, -2.654, 7.852], [4.596, -2.654, 7.852], [1.532, -2.654, 7.852], [-1.532, -2.654, 7.852], [0.0, -0.0, 7.852], [1.532, -6.192, 9.13], [-1.532, -6.192, 9.13], [6.128, -8.845, 9.13], [3.064, -3.538, 9.13], [-0.0, -3.538, 9.13], [7.66, -6.192, 9.13], [4.596, -6.192, 9.13], [-0.0, -8.845, 9.13], [1.532, -0.885, 9.13], [9.192, -3.538, 9.13], [6.128, -3.538, 9.13], [3.064, -8.845, 9.13], [3.064, -7.076, 10.205], [-0.0, -7.076, 10.205], [-3.064, -7.076, 10.205], [4.596, -4.423, 10.205], [1.532, -4.423, 10.205], [-1.532, -4.423, 10.205], [6.128, -7.076, 10.205], [6.128, -1.769, 10.205], [3.064, -1.769, 10.205], [-0.0, -1.769, 10.205], [7.66, -4.423, 10.205], [4.596, -9.73, 10.205], [4.596, -7.96, 12.492], [1.532, -7.96, 12.492], [-1.532, -7.96, 12.492], [6.128, -5.307, 12.492], [3.064, -5.307, 12.492], [0.0, -5.307, 12.492], [-3.064, -5.307, 12.492], [7.66, -2.653, 12.492], [4.596, -2.653, 12.492], [1.532, -2.653, 12.492], [-1.532, -2.653, 12.492], [0.0, 0.0, 12.492], [3.071, -7.083, 14.778], [-0.008, -7.078, 14.777], [-3.069, -7.072, 14.794], [4.602, -4.428, 14.781], [1.528, -4.42, 14.775], [-1.542, -4.422, 14.791], [6.133, -7.081, 14.795], [6.128, -1.777, 14.78], [3.059, -1.766, 14.778], [-0.004, -1.763, 14.79], [7.66, -4.429, 14.794], [4.603, -9.733, 14.793], [1.53, -6.193, 15.838], [-1.541, -6.188, 15.866], [6.131, -8.845, 15.881], [3.062, -3.537, 15.844], [-0.006, -3.532, 15.855], [7.66, -6.197, 15.882], [4.601, -6.199, 15.86], [-0.006, -8.848, 15.851], [1.527, -0.876, 15.864], [9.195, -3.541, 15.872], [6.129, -3.547, 15.866], [3.069, -8.853, 15.856], [4.608, -7.968, 17.169], [1.532, -7.968, 17.118], [-1.547, -7.955, 17.157], [6.127, -5.328, 17.174], [3.07, -5.309, 17.127], [-0.01, -5.303, 17.131], [-3.071, -5.31, 17.199], [7.666, -2.667, 17.148], [4.586, -2.661, 17.135], [1.529, -2.635, 17.146], [-1.532, -2.656, 17.167], [0.006, 0.012, 17.19], [3.072, -7.085, 18.406], [-0.004, -7.077, 18.393], [-3.071, -7.061, 18.517], [4.579, -4.442, 18.44], [1.533, -4.405, 18.381], [-1.534, -4.425, 18.473], [6.124, -7.087, 18.494], [6.121, -1.792, 18.41], [3.046, -1.754, 18.435], [0.015, -1.749, 18.461], [7.66, -4.448, 18.459], [4.609, -9.727, 18.462], [1.533, -6.173, 19.42], [-1.477, -6.206, 19.543], [6.107, -8.826, 19.647], [3.041, -3.532, 19.487], [0.033, -3.533, 19.495], [7.667, -6.2, 19.593], [4.554, -6.211, 19.549], [0.006, -8.846, 19.468], [1.542, -0.87, 19.596], [9.187, -3.541, 19.524], [6.107, -3.555, 19.496], [3.041, -8.861, 19.481], [4.032, -8.254, 22.014], [1.519, -7.766, 21.506], [-1.062, -8.108, 21.951], [6.022, -6.266, 21.999], [2.929, -5.226, 21.677], [0.214, -5.198, 21.658], [8.005, -8.375, 22.004], [7.517, -2.82, 21.631], [4.633, -2.717, 21.629], [1.632, -2.5, 21.938], [9.302, -5.334, 21.703], [10.36, -2.665, 22.0], [12.127, -14.882, 24.192], [3.536, -14.419, 24.19], [5.683, -12.602, 24.229], [7.764, -14.803, 24.205], [9.837, -16.865, 24.197], [11.996, -19.07, 24.167], [5.587, -16.666, 24.208], [7.64, -18.839, 24.225], [14.332, -13.05, 24.244], [3.324, -18.66, 24.174], [10.03, -12.839, 24.235], [14.258, -15.068, 24.244], [5.63, -14.632, 24.274], [7.848, -12.745, 24.048], [9.969, -14.855, 24.247], [12.063, -16.975, 24.03], [3.404, -16.532, 24.041], [7.72, -16.814, 24.285], [9.842, -18.94, 24.106], [5.786, -10.529, 24.058], [5.464, -18.73, 24.09], [12.178, -12.887, 24.264], [12.175, -12.919, 26.322], [14.28, -15.089, 26.313], [5.798, -10.501, 26.254], [7.856, -12.692, 26.269], [9.951, -14.858, 26.311], [12.052, -17.021, 26.228], [5.621, -14.627, 26.317], [7.729, -16.794, 26.315], [9.846, -18.947, 26.267], [3.387, -16.548, 26.233], [5.463, -18.719, 26.276], [12.115, -14.972, 26.273], [3.475, -14.494, 26.281], [5.702, -12.564, 26.298], [7.789, -14.742, 26.296], [9.889, -16.904, 26.288], [11.977, -19.066, 26.268], [5.559, -16.673, 26.294], [7.655, -18.833, 26.301], [14.344, -13.036, 26.309], [3.336, -18.598, 26.268], [10.017, -12.807, 26.306], [12.111, -14.975, 28.425], [3.476, -14.493, 28.425], [5.705, -12.563, 28.425], [7.794, -14.734, 28.425], [9.883, -16.905, 28.425], [11.972, -19.076, 28.425], [5.565, -16.664, 28.425], [7.654, -18.835, 28.425], [14.339, -13.045, 28.425], [3.337, -18.593, 28.425], [10.022, -12.804, 28.425], [14.27, -15.096, 28.425], [5.635, -14.613, 28.425], [7.863, -12.684, 28.425], [9.952, -14.854, 28.425], [12.041, -17.026, 28.425], [3.407, -16.543, 28.425], [7.724, -16.784, 28.425], [9.813, -18.955, 28.425], [5.774, -10.512, 28.425], [5.496, -18.714, 28.425], [12.181, -12.925, 28.425], [12.181, -12.925, 30.537], [14.27, -15.096, 30.537], [5.774, -10.512, 30.537], [7.863, -12.684, 30.537], [9.952, -14.854, 30.537], [12.041, -17.026, 30.537], [5.635, -14.613, 30.537], [7.724, -16.784, 30.537], [9.813, -18.955, 30.537], [3.407, -16.543, 30.537], [5.496, -18.714, 30.537], [12.111, -14.975, 30.537], [3.476, -14.493, 30.537], [5.705, -12.563, 30.537], [7.794, -14.734, 30.537], [9.883, -16.905, 30.537], [11.972, -19.076, 30.537], [5.565, -16.664, 30.537], [7.654, -18.835, 30.537], [14.339, -13.045, 30.537], [3.337, -18.593, 30.537], [10.022, -12.804, 30.537]]}, "notes_on_the_results": {"warnings": ["The ceramic's top, from which the height is taken, is at its highest Al, and 0.27 Å above the bare face's. Of the atoms in its outer 1 Å, 6 of 12 Al have risen by 0.19 to 0.27 Å and 3 of 12 Al have sunk by 0.12 to 0.24 Å. The rest have kept their heights within 0.1 Å."]}, "run_times": ["search of a film's placings with PET-MAD (232 atoms): 264 s on 16 vCPUs (AMD EPYC).", "r²SCAN+rVV10 relaxation of a slab (232 atoms): 547 s on 60 vCPUs (Intel Xeon).", "r²SCAN+rVV10 relaxation of a slab, 4 runs (88 to 144 atoms): 95 to 1,912 s each on 16 vCPUs (AMD EPYC, Intel Xeon)."]}